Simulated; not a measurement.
{"formula": "RhPdPt2", "space_group": "P4/mmm", "property": "optical response and colour of a metal", "method": {"name": "r²SCAN", "program": "dft", "known_error": "In our tests on 21 metals, its reflectance near 633 nm missed the measured one by 4 percentage points in the median, but by 19 to 28 in copper, TiN and AuAl₂, and in an earlier test by 38 in VN."}, "notes": ["The spectrum is that of independent particles, without local fields or spin–orbit coupling. The free electrons' damping isn't calculated, but taken as 0.1 eV. The transitions between bands are smeared by 0.1 eV, and their lifetimes, which would smooth peaks and dips, are left out.", "A reflectance is a flat surface's at normal incidence, and the colour is that of its mirror reflection in daylight. They and ε are means over polarisations. The film is free-standing and has that mean ε, and the sunlight is AM1.5G. The sphere is far smaller than the wavelength, and a value for a range is a mean over photon energy.", "These are the figures of the magnetic order that is given, and can change much with that order. The plasma energy and colour can be far off if the moments are false.", "The lowest plasmon is taken as the first energy at which ε₁ rises through zero with an ε₂ under 2, or under 5 if that zero is sharp.", "The remaining notes are on the crystal's structure and ground state.", "The magnetic orders were compared without spin–orbit coupling, which is strong on Rh, and can change which is lowest.", "r²SCAN can give a metal moments that are too large, or that the real one lacks, and can choose the wrong order."], "structure": {"cell": {"a": 2.75, "c": 7.875}, "sites": [["Rh", "1a", 0, 0, 0], ["Pd", "1b", 0, 0, 0.5], ["Pt", "2h", 0.5, 0.5, 0.2436]], "relaxed_in": "r²SCAN", "starting_structure": "a calculated one from the Alexandria database"}, "values": {"unscreened_plasma_energy_of_free_electrons_eV": 7.06, "least_unscreened_plasma_energy_over_polarisations_eV": 6.45, "polarisation_of_plasmon_and_onset": "across c", "lowest_plasmon_eV": null, "interband_onset_eV": null, "reflectance_percent": {"450 nm": 71, "550 nm": 76, "633 nm": 77, "650 nm": 77}, "permittivity_at_633_nm": {"ε1": -23, "ε2": 25}, "interband_ε2": {"0.5 eV": 161, "0.75 eV": 109, "1 eV": 67, "1.25 eV": 42, "1.5 eV": 33, "2 eV": 24, "3 eV": 13, "5 eV": 4.5}, "plasmonic_quality_−ε1/ε2_at_633_nm": 0.93, "colour_CIELAB": {"L*": 90, "a*": 0, "b*": 3, "C*": 3}, "sunlight_absorbed_by_an_opaque_piece_percent": 21, "daylight_through_a_10_nm_film_percent": 16, "width_of_hyperbolic_range_eV": 0.0, "absorption_of_a_small_sphere_in_water_um2_per_um3": {"400 to 700 nm": 10, "700 to 1350 nm": 2.0}, "mean_interband_ε2_from_800_to_2500_nm": 76}, "ground_state": {"method": "r²SCAN", "program": "dft", "energy_above_hull_meV_per_atom": 0, "magnetic_order": "ferromagnetic"}, "notes_on_the_results": {"notes": ["The free electrons' plasma energy is 7.06 eV (7.3 across c and 6.5 along c). The plasmon is given for light polarised across c, where the crystal conducts best. That polarisation's ε₁ first rises through zero at 7.99 eV, but with an ε₂ of 2.8 that is too damped to count as a plasmon. With such a loss a zero counts only if its width is under a fifth of its energy, and this one's width is 7.92 eV. That polarisation has no plasmon up to 24 eV.", "For light polarised across c, the ε₂ of the transitions between bands is already over 1 at 0.3 eV, the lowest energy that is looked at, so no onset is given.", "The absorption of a small sphere of it in water has no strong, clear peak between 0.5 and 5 eV, but rises to 118 μm² per μm³ by 5 eV. The sphere's plasmon needs ε₁ near −3.5 and a small ε₂.", "From 7.72 eV to 8 eV, the highest that is looked at, ε₁ is negative for one polarisation and positive for another. But to count as hyperbolic it has to be larger in size than ε₂ in both, and no such range is 0.05 eV wide. Within that stretch it comes nearest at 7.83 eV, where ε is −0.11 + 2.8i across c and 0.10 + 2.7i along c."]}, "run_times": {"this_property": ["r²SCAN single point with independent-particle optics (4 atoms, 3,468 k-points, 1,734-point k-mesh for the optics, 79 bands, k·p interpolation between the k-points, spin-polarised): 2.6 min on 4 vCPUs (AMD EPYC)."]}}